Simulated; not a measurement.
{"material": "V on GaN(000-1)", "family": "contacts to nitride semiconductors", "design": {"semiconductor": "GaN", "face": "(000-1)", "contact": "V"}, "name": "V on GaN(000-1)", "semiconductor": "GaN", "semiconductor_face": "(000-1)", "contact": "V", "contact_structure": "bcc", "contact_space_group": "Im-3m", "spin": "none, so any magnetic order is left out", "terminating_element": null, "segregated_element": null, "method": "Periodic cells of alternating semiconductor and contact, each with two interfaces and its own orientation of the contact, which takes the strain. The learned potential PET-MAD chose each cell's endings and arrangement. Our DFT code then relaxed all but the semiconductor's middle in r²SCAN (PAW, 480 eV). A barrier joins r²SCAN's Fermi level to the bulk's HSE06 band edges through the electrostatic potential in that middle, with spin–orbit coupling in the valence edge. It is the named face's, and the interface energy is the mean of that face's and the opposite one's. The interface energy is against the bulk semiconductor and the strained contact, whose strain energy is the learned potential's, at the chemical potentials given, which are in the middle of any range that is left free, and against the pure element for any added atoms. That with no reservoir has each cell at the potentials that favour it least, of those that the two crystals allow. A relaxation has settled once its forces are under 0.12 eV/Å and the next step promises under 0.03 eV, or once they are under 0.35 eV/Å and two steps have gained under 0.03 eV.", "check_against_measurements": {"summary": "This method failed its comparison with measurements on such contacts. Against published electron barriers of 13 contacts on GaN and AlN, it was 1.16 eV off (root mean square), though studies of n-type and p-type layers differ by more than that among themselves. Within one study, the difference between two contacts was 1.00 eV off, which is worse than the 0.42 eV of predicting none. AlGaN₂, BN, most compounds and interface energies are unchecked. That comparison came before the search was made to favour stoichiometric faces, and a rerun of most of its cases was still worse than predicting none. The calculated gaps of GaN and AlN are 3.15 and 5.61 eV, against a measured 3.43 (Liu et al., MRS Proceedings) and 6.02 (Physical Review B 82, 075208, 2010). So these values are this method's, and aren't known to be a real contact's.", "properties": {}}, "notes": ["on this polar face the barrier is rough, as the potential's slope in the semiconductor's middle is followed in a straight line to the face", "every interface is clean and at 0 K; the search lets the outer 3 to 4 Å of each crystal mix, which for a reactive metal can take up most or all of the contact, as that may be only 11 Å thick", "the search is short and can miss the lowest arrangement, and the barriers have no image lowering or band bending", "the k-mesh is shifted to leave out the zone's centre, so states at a band's very edge aren't sampled; a negative barrier means that the Fermi level lies in the band, and its size is rough", "VASP supplied the band edges' small steps from the k-mesh to the true extrema, and the spin–orbit shift", "in choosing the cells, any more or less N than a stoichiometric face has was priced at whichever end of the semiconductor's range of chemical potentials favours it least", "the search could add or remove outer atoms, so the element that meets the contact needn't be the one that usually ends this face"], "caution": "Some of these results are doubtful; see the notes after them.", "electron_barrier_eV": 0.48, "hole_barrier_eV": 2.67, "hse06_band_gap_eV": 3.15, "interface_energy_J_per_m2": -1.1, "interface_energy_with_no_reservoir_J_per_m2": -0.39, "values_are": "means over the cells", "cells_without_a_result": 0, "barrier_standard_error_eV": 0.27, "barrier_standard_error_is": "from the 0.27 eV by which such a contact's cells usually scatter", "chemical_potentials_against_the_elements_eV": {"Ga": -0.65, "N": -0.65, "V": 0.0}, "cells": [{"contact_face": "(211)", "contact_strains_percent": [6.9, -5.5], "area_angstrom2": 44.0, "formula": "Ga40N46V39", "electron_barrier_eV": 0.48, "hole_barrier_eV": 2.67, "interface_energy_J_per_m2": -1.1, "rough_electron_barrier_at_the_opposite_face_eV": 1.29, "depth_of_the_deepest_atom_whose_bonding_differs_from_the_bulks_angstrom": 5.2, "k_mesh": [6, 4, 1], "largest_force_eV_per_angstrom": 0.1, "relaxation_settled": true, "thickest_mixed_layer_angstrom": 1.3, "contact_atoms": 39, "contact_atoms_over_3.6_angstrom_from_the_semiconductors": 10, "structure_from_the_learned_potential": {"lattice_angstrom": [[4.783, 2.761, 0.0], [-6.377, 5.523, 0.0], [2.156, -1.429, 34.602]], "species": ["V", "V", "V", "V", "V", "V", "N", "V", "V", "N", "N", "N", "V", "N", "V", "N", "N", "Ga", "Ga", "N", "Ga", "N", "N", "Ga", "Ga", "N", "Ga", "Ga", "Ga", "Ga", "Ga", "N", "N", "N", "N", "N", "Ga", "Ga", "Ga", "Ga", "Ga", "N", "N", "N", "N", "N", "Ga", "Ga", "Ga", "Ga", "Ga", "N", "N", "N", "N", "N", "Ga", "Ga", "Ga", "Ga", "Ga", "N", "N", "N", "N", "N", "Ga", "Ga", "Ga", "Ga", "Ga", "N", "N", "N", "N", "N", "Ga", "Ga", "Ga", "Ga", "Ga", "N", "N", "N", "N", "N", "Ga", "Ga", "Ga", "Ga", "Ga", "V", "V", "V", "V", "V", "N", "N", "N", "N", "N", "V", "V", "V", "V", "V", "V", "V", "V", "V", "V", "V", "V", "V", "V", "V", "V", "V", "V", "V", "V", "V", "V", "V", "V"], "cartesian_positions_angstrom": [[3.365, 2.353, -13.501], [0.978, 0.982, -13.412], [-0.849, 4.412, -13.318], [-3.307, 3.091, -13.294], [-0.907, 6.866, -12.236], [1.174, 3.167, -11.939], [-0.227, 0.36, -12.041], [-1.407, 1.97, -11.966], [-3.22, 5.446, -12.012], [2.208, 1.564, -12.0], [-3.901, 3.796, -11.535], [-0.623, 3.596, -11.5], [3.496, 2.337, -10.797], [-1.933, 6.016, -10.758], [0.024, 5.152, -10.684], [2.227, 3.956, -10.491], [4.28, 2.608, -8.95], [-2.066, 6.171, -8.718], [2.692, 3.659, -8.512], [-0.301, 5.268, -8.79], [0.96, 0.583, -7.724], [-3.479, 5.393, -7.632], [1.293, 2.634, -7.6], [-3.743, 3.433, -7.621], [-0.325, 3.538, -8.013], [-1.902, 2.617, -7.564], [-3.186, 5.546, -5.546], [-1.64, 2.703, -5.496], [0.006, 5.543, -5.522], [0.031, 0.0, -5.566], [1.561, 2.747, -5.548], [-4.748, 6.463, -4.848], [-3.154, 3.715, -4.843], [-1.603, 6.445, -4.89], [3.164, 3.644, -4.904], [-0.035, 3.657, -4.91], [-4.783, 6.443, -2.917], [-3.188, 3.682, -2.917], [-1.594, 6.443, -2.917], [3.188, 3.682, -2.917], [0.0, 3.682, -2.917], [-3.188, 5.522, -2.277], [-1.594, 2.761, -2.277], [0.0, 5.522, -2.277], [0.0, 0.0, -2.277], [1.594, 2.761, -2.277], [-3.188, 5.522, -0.32], [-1.594, 2.761, -0.32], [0.0, 5.522, -0.32], [0.0, 0.0, -0.32], [1.594, 2.761, -0.32], [-4.783, 6.443, 0.32], [-3.188, 3.682, 0.32], [-1.594, 6.443, 0.32], [3.188, 3.682, 0.32], [0.0, 3.682, 0.32], [-4.783, 6.443, 2.277], [-3.188, 3.682, 2.277], [-1.594, 6.443, 2.277], [3.188, 3.682, 2.277], [0.0, 3.682, 2.277], [-3.188, 5.522, 2.917], [-1.594, 2.761, 2.917], [0.0, 5.522, 2.917], [0.0, 0.0, 2.917], [1.594, 2.761, 2.917], [-3.187, 5.523, 4.861], [-1.594, 2.766, 4.859], [0.002, 5.524, 4.859], [0.0, 0.003, 4.864], [1.594, 2.766, 4.861], [-4.779, 6.448, 5.509], [-3.188, 3.68, 5.519], [-1.591, 6.44, 5.51], [3.186, 3.689, 5.51], [-0.003, 3.686, 5.519], [1.606, 0.931, 7.444], [3.18, 3.698, 7.446], [-1.588, 6.433, 7.446], [-3.189, 3.672, 7.459], [-0.012, 3.692, 7.459], [-0.002, 0.002, 8.041], [-3.183, 5.515, 8.093], [1.587, 2.776, 8.093], [0.001, 5.525, 8.134], [-1.595, 2.767, 8.134], [0.028, 0.021, 9.944], [1.51, 2.822, 10.029], [-3.186, 5.428, 10.028], [-1.559, 2.736, 10.103], [-0.006, 5.572, 10.102], [1.489, 0.864, 11.85], [-1.738, 6.618, 11.898], [3.269, 3.474, 11.902], [-3.04, 3.474, 12.24], [-0.106, 3.922, 12.239], [-4.736, 4.654, 12.638], [0.065, 1.86, 12.636], [-3.37, 7.262, 12.893], [-1.607, 4.869, 13.058], [1.823, 4.463, 13.06], [-3.304, 5.436, 13.778], [1.461, 2.708, 13.775], [-0.567, 6.342, 14.058], [-1.168, 1.866, 14.062], [-1.311, 3.973, 14.928], [1.187, 5.162, 14.924], [-3.106, 7.412, 15.15], [-5.6, 5.974, 15.299], [0.53, 2.607, 16.291], [-1.485, 6.05, 16.367], [2.902, 3.974, 16.361], [-3.859, 4.68, 16.3], [0.308, 4.752, 17.503], [-1.676, 8.25, 17.598], [-2.1, 3.405, 17.497], [-4.081, 6.866, 17.571], [-4.67, 4.213, 18.759], [-0.281, 2.168, 18.805], [-2.28, 5.586, 18.781], [2.109, 3.509, 18.788], [-4.947, 6.419, 19.991], [-0.465, 4.285, 20.032], [-2.543, 7.793, 20.073], [-2.871, 2.914, 19.931]]}, "structure_relaxed_in_r2scan": {"lattice_angstrom": [[4.783, 2.761, 0.0], [-6.377, 5.523, 0.0], [2.178, -1.425, 34.578]], "species": ["V", "V", "V", "V", "V", "V", "N", "V", "V", "N", "N", "N", "V", "N", "V", "N", "N", "Ga", "Ga", "N", "Ga", "N", "N", "Ga", "Ga", "N", "Ga", "Ga", "Ga", "Ga", "Ga", "N", "N", "N", "N", "N", "Ga", "Ga", "Ga", "Ga", "Ga", "N", "N", "N", "N", "N", "Ga", "Ga", "Ga", "Ga", "Ga", "N", "N", "N", "N", "N", "Ga", "Ga", "Ga", "Ga", "Ga", "N", "N", "N", "N", "N", "Ga", "Ga", "Ga", "Ga", "Ga", "N", "N", "N", "N", "N", "Ga", "Ga", "Ga", "Ga", "Ga", "N", "N", "N", "N", "N", "Ga", "Ga", "Ga", "Ga", "Ga", "V", "V", "V", "V", "V", "N", "N", "N", "N", "N", "V", "V", "V", "V", "V", "V", "V", "V", "V", "V", "V", "V", "V", "V", "V", "V", "V", "V", "V", "V", "V", "V", "V", "V"], "cartesian_positions_angstrom": [[3.353, 2.348, -13.53], [0.979, 0.97, -13.435], [-0.885, 4.402, -13.34], [-3.326, 3.071, -13.317], [-0.933, 6.836, -12.259], [1.187, 3.204, -11.992], [-0.215, 0.331, -12.066], [-1.397, 1.959, -11.985], [-3.24, 5.441, -12.038], [2.21, 1.588, -12.043], [-3.903, 3.8, -11.56], [-0.629, 3.579, -11.534], [3.491, 2.345, -10.81], [-1.961, 6.034, -10.755], [-0.024, 5.155, -10.728], [2.277, 3.932, -10.492], [4.29, 2.616, -8.966], [-2.051, 6.18, -8.706], [2.72, 3.666, -8.493], [-0.29, 5.286, -8.815], [0.962, 0.589, -7.729], [-3.482, 5.398, -7.632], [1.304, 2.64, -7.596], [-3.734, 3.436, -7.642], [-0.307, 3.58, -7.979], [-1.891, 2.64, -7.558], [-3.193, 5.54, -5.543], [-1.646, 2.706, -5.496], [0.006, 5.542, -5.536], [0.03, 0.001, -5.569], [1.562, 2.738, -5.546], [-4.748, 6.461, -4.834], [-3.156, 3.713, -4.829], [-1.604, 6.443, -4.883], [3.163, 3.646, -4.896], [-0.032, 3.654, -4.902], [-4.783, 6.443, -2.917], [-3.188, 3.682, -2.917], [-1.594, 6.443, -2.917], [3.188, 3.682, -2.917], [0.0, 3.682, -2.917], [-3.188, 5.522, -2.277], [-1.594, 2.761, -2.277], [0.0, 5.522, -2.277], [0.0, 0.0, -2.277], [1.594, 2.761, -2.277], [-3.188, 5.522, -0.32], [-1.594, 2.761, -0.32], [0.0, 5.522, -0.32], [0.0, 0.0, -0.32], [1.594, 2.761, -0.32], [-4.783, 6.443, 0.32], [-3.188, 3.682, 0.32], [-1.594, 6.443, 0.32], [3.188, 3.682, 0.32], [0.0, 3.682, 0.32], [-4.783, 6.443, 2.277], [-3.188, 3.682, 2.277], [-1.594, 6.443, 2.277], [3.188, 3.682, 2.277], [0.0, 3.682, 2.277], [-3.188, 5.522, 2.917], [-1.594, 2.761, 2.917], [0.0, 5.522, 2.917], [0.0, 0.0, 2.917], [1.594, 2.761, 2.917], [-3.183, 5.521, 4.866], [-1.593, 2.766, 4.865], [0.004, 5.523, 4.865], [0.003, 0.002, 4.87], [1.594, 2.768, 4.866], [-4.774, 6.449, 5.502], [-3.187, 3.68, 5.518], [-1.589, 6.441, 5.509], [3.189, 3.689, 5.507], [-0.002, 3.686, 5.519], [1.61, 0.931, 7.448], [3.187, 3.701, 7.456], [-1.581, 6.435, 7.458], [-3.184, 3.673, 7.472], [-0.007, 3.694, 7.473], [0.005, 0.006, 8.035], [-3.179, 5.516, 8.091], [1.593, 2.775, 8.088], [0.008, 5.527, 8.138], [-1.589, 2.77, 8.136], [0.052, 0.041, 9.951], [1.556, 2.804, 10.029], [-3.168, 5.46, 10.033], [-1.554, 2.725, 10.108], [-0.015, 5.585, 10.11], [1.538, 0.89, 11.84], [-1.706, 6.606, 11.885], [3.266, 3.524, 11.88], [-3.088, 3.489, 12.196], [-0.116, 3.906, 12.21], [-4.839, 4.72, 12.71], [0.064, 1.768, 12.688], [-3.327, 7.292, 12.894], [-1.637, 4.837, 13.023], [1.779, 4.462, 13.019], [-3.32, 5.441, 13.778], [1.456, 2.698, 13.767], [-0.568, 6.286, 14.063], [-1.209, 1.889, 14.062], [-1.314, 3.962, 14.933], [1.186, 5.154, 14.933], [-3.152, 7.394, 15.179], [-5.604, 5.971, 15.287], [0.505, 2.59, 16.298], [-1.502, 6.033, 16.367], [2.886, 3.954, 16.39], [-3.878, 4.666, 16.279], [0.296, 4.736, 17.469], [-1.672, 8.239, 17.595], [-2.117, 3.393, 17.457], [-4.084, 6.855, 17.546], [-4.671, 4.19, 18.701], [-0.301, 2.157, 18.791], [-2.272, 5.561, 18.713], [2.091, 3.505, 18.777], [-4.954, 6.398, 19.941], [-0.472, 4.279, 19.944], [-2.537, 7.781, 19.985], [-2.892, 2.896, 19.871]]}}], "notes_on_the_results": {"notes": ["in cell 1 the two interfaces together hold much more N than the semiconductor's formula gives, as the search could add and remove atoms; a real contact with less N to draw on could have another barrier", "a negative interface energy may mean that the two crystals gain by reacting, or may come from where a free chemical potential was put in its range. The barrier is that of the arrangements found, and another search could give a different one", "the search could add or remove atoms at the chemical potentials given, as if from a reservoir, and the interface energy includes what that gained; had the two crystals been their only source, with pure elements left over, the same cells would give −0.39 J/m², or less if those elements reacted in turn"]}, "run_times": ["structure search with the learned potential PET-MAD, 6 runs (125 to 213 atoms): 556 to 1,190 s each on 16 vCPUs (AMD EPYC, Intel Xeon).", "r²SCAN relaxation in our DFT code (125 atoms): 150 s on 16 vCPUs (AMD EPYC).", "r²SCAN single point in our DFT code (125 atoms): 732 s on 16 vCPUs (AMD EPYC)."]}